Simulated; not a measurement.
{"formula": "TbTaO4", "space_group": "C2/c", "property": "point defect", "of": {"defect": "O vacancy", "site": ["O", "8f", 0.2421, 0.4686, 0.21]}, "method": {"name": "r²SCAN supercell at one k-point, searched from several starting structures in PBEsol, corrected for its size, and set against HSE06's band edges", "program": "VASP 6.6.1, with our DFT code for the band edges and the permittivity, and pydefect 0.10.1 for the correction", "known_error": "Seven anion vacancies' levels were 0.6 eV from measured ones on average; formation energies were 0.5 eV off for Schottky and Frenkel pairs, nearly all in halides, and a like calculation of neutral oxygen vacancies was 0.8 eV off."}, "notes": ["Charges from +2 to −2 were calculated, in a supercell of 60 atoms whose images lie 9.9 Å apart. There, at one mean-value k-point, away from Γ, VASP relaxed eleven defect structures with PBEsol, and then, with r²SCAN, the best at each charge that the defect held. A relaxation stops, often at its first step in the second functional, once it is predicted to gain under 4 meV more in the first or 8 meV in the second, and that gain is counted. One that runs out of steps may have up to 50 meV left. The size correction (after Kumagai and Oba) uses a static permittivity of 13 to 30 by axis. Of two sites it is on the one that is lowest at a charge of +2, by 0.03 eV in PBEsol. Its other charges were started only there, and on another site its levels may differ.", "The competing phases have Tb only as trivalent, so a real phase with another valence could raise the defect's least cost.", "The remaining notes are on the crystal's structure and ground state.", "Tb is calculated as trivalent, with its 4f electrons held in the core, so their moment and levels are left out. Its PAW file is pslibrary's, regenerated with an added f projector that was set by agreement with VASP.", "Tb's filled 4f level can really lie above the anions' bands, and narrow the gap greatly.", "The gap in r²SCAN is usually too narrow, unless a real 4f level lies inside it.", "The ground state's values with spin–orbit coupling are our DFT code's without it, plus the changes that VASP finds in r²SCAN, since our DFT code can't add it with our PAW files that hold 4f electrons in the core."], "caution": "Some of these results are doubtful; see the notes after them.", "structure": {"cell": {"a": 7.01, "b": 10.995, "c": 5.07, "beta": 130.61}, "sites": [["Tb", "4e", 0, 0.1313, 0.25], ["Ta", "4e", 0, 0.6017, 0.25], ["O", "8f", 0.1564, 0.2905, 0.6602], ["O", "8f", 0.2421, 0.4686, 0.21]], "relaxed_in": "r²SCAN", "starting_structure": "a calculated one from the Materials Project"}, "values": {"host_band_gap_eV": 5.71, "stable_charges": [2, 1, 0, -1, -2], "transition_levels": [{"charges": "+2/+1", "above_valence_band_eV": 3.42, "below_conduction_band_eV": 2.29}, {"charges": "+1/0", "above_valence_band_eV": 3.83, "below_conduction_band_eV": 1.87}, {"charges": "0/-1", "above_valence_band_eV": 5.11, "below_conduction_band_eV": 0.6}, {"charges": "-1/-2", "above_valence_band_eV": 5.6, "below_conduction_band_eV": 0.11}], "formation_energy_with_fermi_level_at_valence_band_top_eV": {"+2": -5.54, "+1": -2.12, "0": 1.72, "-1": 6.83, "-2": 12.42}, "formation_energy_with_fermi_level_in_mid_gap_eV": 0.17, "growth_for_these_energies": {"favours_the_defect": "most", "chemical_potentials_from_elements_at_0_K_eV": {"O": -4.66}, "in_equilibrium_with": ["elemental Ta", "solid Tb₃TaO₇ from the Materials Project"]}, "opposite_growth": {"chemical_potentials_from_elements_at_0_K_eV": {"O": -1.1}, "in_equilibrium_with": ["O₂ gas at 1000 K and 1 bar"], "adds_to_formation_energy_eV": 3.56}, "unpaired_electrons": {"+2": 0, "+1": 1, "0": 0, "-1": 1, "-2": 0}, "capture_of_a_carrier": {"charge_before": 1, "captures": "hole", "zero_phonon_line_eV": 3.42, "relaxation_energy_eV": 1.36, "mean_phonon_energy_meV": 45, "huang_rhys_factor": 30.6, "classical_barrier_to_nonradiative_capture_eV": 0.78, "emission_peak_if_radiative_eV": 2.06, "emission_width_at_300_K_eV": 0.69}}, "ground_state": {"method": "r²SCAN", "program": "our DFT code", "energy_above_hull_meV_per_atom": 0, "magnetic_order_without_4f_moments": "none"}, "notes_on_the_results": {"notes": ["Aligned by the mean electrostatic potential, HSE06's valence-band top lies 0.71 eV below r²SCAN's, and its conduction-band bottom 0.35 eV above r²SCAN's, whose gap is 4.64 eV with the supercell's settings. These values leave out spin–orbit coupling, which narrows the ground state's gap by 0.04 eV. The 4f electrons of Tb are held in the core, so any band edge, level or trapping that they would bring is left out. Unless it is said below, a deep level stays put while those edges move, so its depth changes by that edge's shift.", "At a charge of +2, its 2 nearest Ta (at first 1.94 to 2.35 Å away) move by 0.1 to 0.6 Å outwards, and its nearest Tb (at first 2.35 Å away) moves about 0.2 Å outwards. At a charge of +1, with one unpaired electron and 58% of the atoms' spin on one Ta, its 2 nearest Ta (at first 1.94 to 2.35 Å away) move about 0.1 Å outwards, and its nearest Tb (at first 2.35 Å away) moves about 0.1 Å outwards. At a charge of 0, its 2 nearest Ta (at first 1.94 to 2.35 Å away) move by under 0.05 Å on average, and its nearest Tb (at first 2.35 Å away) moves by under 0.05 Å on average. At a charge of −1, with one unpaired electron and 59% of the atoms' spin on one Ta, its 2 nearest Ta (at first 1.94 to 2.35 Å away) move about 0.1 Å inwards, and its nearest Tb (at first 2.35 Å away) moves about 0.05 Å inwards. At a charge of −2, its 2 nearest Ta (at first 1.94 to 2.35 Å away) move about 0.15 Å inwards, and its nearest Tb (at first 2.35 Å away) moves about 0.1 Å inwards.", "At a charge of +1 the defect can capture a hole from the valence-band top, which frees 3.42 eV. The atoms then move, by 7.0 amu^½ Å in mass-weighted distance, and give 1.36 eV to phonons, so the emission peaks at 2.06 eV. Of that relaxation, 0.42 eV is the correction for the cell's size, mostly for the ions' polarisation beyond it. The motion and its forces are only those within the cell. By the forces that set off that motion, the phonons' mean energy is 45 meV, and so the Huang–Rhys factor is 31. That makes the band 0.58 eV wide at half its height in the cold, and 0.69 eV at 300 K. The two states' parabolas cross 0.78 eV up, which is the classical barrier to capture without light. Any error in HSE06's gap passes into these energies. Stiff modes rule the phonons' mean energy, so the Huang–Rhys factor is a lower bound. The hole is taken from its band's edge, though by this method it first traps itself in this crystal, by 0.45 eV, which would lower the zero-phonon line by as much. In our tests in GaN, this method's emission peaks were 0.15 to 0.9 eV too low.", "That near the conduction-band bottom, and at so high a charge, (−1/−2) may not lie in the gap at all, given the error of the correction for the cell's size.", "O₂ is taken as no richer than at 1000 K and 1 bar, and all else is at 0 K. With the Fermi level less than 2.77 eV above the valence-band top its energy is below zero, so it would form until it had pushed the Fermi level back.", "The level (−1/−2) lies inside r²SCAN's own conduction band, and would leave the gap if it moved with that edge to HSE06's. By this method, the last electron at a charge of −1 and −2 is bound hardly more deeply, if at all, than one that traps itself in the perfect crystal, which gains 0.62 eV with its self-interaction avoided. So it may belong or pass to the host, and those charges may not be stable. In such a compound of Ta, HSE06's gap may be too wide as well as too narrow, and the levels' depths err with it. The edges' error also passes into the formation energies of charged states, and of those with a shallow or localised carrier.", "Another form of this crystal is 4 meV per atom lower, so this one may be unstable to a distortion that this supercell can't hold."]}, "run_times": {"this_property": ["Our DFT code, r²SCAN single point (12 atoms, 75 k-points): 6 s on 4 vCPUs (AMD EPYC).", "Our DFT code, HSE06 single point with band energies (12 atoms, 45 k-points, bands at 5 k-points): 50 s on 16 vCPUs (AMD EPYC).", "Our DFT code, r²SCAN single point with band energies (12 atoms, 128 k-points, bands at 4 k-points): 6 s on 4 vCPUs (AMD EPYC).", "Our DFT code, r²SCAN DFPT Γ-point phonons, permittivity and Born charges with their ground state (12 atoms, 75 k-points, 144-point k-mesh for the field's response in a reduced basis, 672-point k-mesh for the sum of the electric susceptibility): 3.7 min on 16 vCPUs (AMD EPYC).", "pydefect, finite-size charge corrections, 15 runs: 2 to 3 s each on 4 vCPUs, summing to 40 s.", "Its runs, timed or not, include those on the perfect crystal, and any on an element, but not those behind its hull of competing phases."]}}